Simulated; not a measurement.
{"formula": "AgZr2(PO4)3", "space_group": "R-3c", "property": "refractive index and optical absorption", "method": {"name": "r²SCAN by independent particles, moved to HSE06's gap, without excitons, local fields, phonons or spin–orbit coupling", "program": "dft", "known_error": "In our tests on 54 crystals with direct gaps over 1.2 eV, it missed the refractive index measured below the gap by 3% on average, while Abbe numbers were about a quarter too high, and absorption near the edge was often only half the measured."}, "notes": ["The remaining notes are on the crystal's structure and ground state.", "r²SCAN puts Cu's and Ag's filled d levels too high, so such a compound's gap is typically 0.8 to 1.5 eV too narrow, and can close."], "caution": "Some of these results are doubtful; see the notes after them.", "structure": {"cell": {"a": 8.877, "c": 22.802}, "sites": [["Ag", "6b", 0, 0, 0], ["Zr", "12c", 0, 0, 0.1449], ["P", "18e", 0.2896, 0, 0.25], ["O", "36f", 0.0156, 0.1992, 0.1951], ["O", "36f", 0.0248, 0.1957, 0.9127]], "relaxed_in": "r²SCAN", "starting_structure": "a guess, made by putting other elements into another crystal's structure, and relaxing or resizing it with learned potentials"}, "values": {"refractive_index_at_long_wavelengths": 1.69, "electronic_permittivity": 2.85, "refractive_index_at_589_nm": 1.71, "refractive_index_at_589_nm_by_polarisation": {"across c": 1.7, "along c": 1.73}, "birefringence_at_long_wavelengths": 0.029, "birefringence_at_589_nm": 0.031, "abbe_number": 49, "onset_of_direct_absorption_at_1_per_μm_eV": 5.94, "onset_above_band_gap_eV": 0.13, "onset_of_direct_absorption_at_10_per_μm_eV": 6.67, "direct_absorption_at_589_nm_per_μm": 0, "efficiency_of_an_ideal_solar_cell_0.5_μm_thick_by_direct_absorption_percent": 0.0}, "ground_state": {"method": "r²SCAN", "program": "dft", "energy_above_hull_meV_per_atom": 0, "magnetic_order": "none"}, "notes_on_the_results": {"notes": ["Every transition is moved up by 1.39 eV, which makes the least direct gap 5.81 eV, as in HSE06. That is also its band gap.", "The transition across r²SCAN's least direct gap, at Γ, is forbidden or nearly so: its Kane energy 2|p|²/m is under 0.01 eV. The first transition at that point whose mean Kane energy is 1 eV or more lies 1.05 eV higher.", "The polarisations' onsets lie close together: their spread, from where one reaches 1 per μm to where all do, is 0.03 eV.", "Up to 13 eV, the mean ε₂, smoothed by 0.1 eV, has peaks of 3.4 at 7.7 eV and 2.4 at 9.3 eV.", "Spin–orbit coupling, which is left out, narrows the band gap by 0.07 eV, and may move the onsets by as much.", "The onsets share the error of HSE06's gap. In our tests on crystals other than halides to which it gave 4 to 6 eV, HSE06 missed 14 measured band gaps by 0.4 eV on average, nearly always too narrow, and 28 edges of absorption by as much, either way.", "The remaining notes are on the crystal's structure and ground state.", "The crystal's relaxation began in space group Cc with 36 atoms in the primitive cell, and ended within 0.03 Å of the higher symmetry of space group R-3c."]}, "run_times": {"this_property": ["HSE06 single point with band energies (36 atoms, 16 k-points, bands at 3 k-points): 70 s on 16 vCPUs (AMD EPYC).", "r²SCAN single point with independent-particle optics (36 atoms, 36 k-points, 260 bands, k·p interpolation between the k-points): 64 s on 16 vCPUs (AMD EPYC).", "r²SCAN single point with independent-particle optics (36 atoms, 36 k-points, 1 k-point for the optics, 83 empty bands): 35 s on 16 vCPUs (AMD EPYC).", "Together these used 45 vCPU-minutes."]}}